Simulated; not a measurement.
{"formula": "Pt3Al", "space_group": "P4/mbm", "property": "plasma frequency and Fermi velocity", "method": {"name": "r²SCAN", "program": "The DFT code and BoltzTraP2 26.3.1", "known_error": "In our tests on 28 metals, its plasma frequencies missed the measured ones by 13% in the median and were mostly too high, most of all in the magnets Fe and FeSn, at 1.7 and 2.6 times the measured."}, "notes": ["BoltzTraP2 interpolated the bands from 585 irreducible k-points. The sums over the Fermi surface are at 300 K, without spin–orbit coupling. The plasma frequency is Drude's, unscreened. All electrons are taken to have one mean free path λ, which isn't calculated. Correlations that make electrons heavier are left out."], "structure": {"cell": {"a": 5.473, "c": 7.879}, "sites": [["Pt", "4e", 0, 0, 0.246], ["Pt", "4g", 0.1896, 0.6896, 0], ["Pt", "4h", 0.2649, 0.7649, 0.5], ["Al", "4f", 0, 0.5, 0.2632]], "relaxed_in": "r²SCAN", "starting_structure": "a calculated one from the Materials Project"}, "values": {"plasma_frequency_eV": 3.82, "rms_fermi_velocity_1e5_m_per_s": 3.94, "resistivity_times_mean_free_path_1e-16_ohm_m2": 14.4, "lowest_plasma_frequency_eV": 3.32, "highest_plasma_frequency_eV": 4.04, "resistivity_times_mean_free_path_along_best_axis_1e-16_ohm_m2": 12.9, "resistivity_times_mean_free_path_along_worst_axis_1e-16_ohm_m2": 18.8}, "ground_state": {"method": "r²SCAN", "program": "dft", "energy_above_hull_meV_per_atom": 0, "magnetic_order": "none"}, "notes_on_the_results": {"notes": ["The plasma frequency is 4.04 eV in the ab plane and 3.32 along c, with a root mean square of 3.82.", "The resistivity times λ is 12.9 × 10⁻¹⁶ Ω m² in the ab plane and 18.8 along c, with a harmonic mean of 14.4."]}, "run_times": {"this_property": ["r²SCAN single point with band energies, 7 runs (16 atoms, 245 k-points): from 6 s (bands at 40 k-points) to 34 s (bands at 320 k-points) on 16 vCPUs, summing to 2.7 min.", "BoltzTraP2, band interpolation and Boltzmann transport, 4 runs (16 atoms): from 3 s (7 bands, 224 irreducible k-points) to 6 s (7 bands, 585 irreducible k-points) on 4 vCPUs, summing to 17 s.", "Together these used 45 vCPU-minutes."]}}